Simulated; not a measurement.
{"formula": "Hg2PBr", "space_group": "Pmma", "property": "effective masses", "method": {"name": "r²SCAN+rVV10 without spin–orbit coupling or phonons, as the bare bands' conductivity masses, averaged over each edge's carriers at 300 K", "program": "The DFT code and BoltzTraP2 26.3.1", "known_error": "In our tests against HSE06 with spin–orbit coupling, r²SCAN's mean masses were 8% off for the electrons of 12 semiconductors and 13% off for the holes of nine, which were mostly too light."}, "notes": ["The layers lie in the ab plane.", "By the lengths of its bonds it only just counts as layered, so the mass within its layers needn't be that of separate sheets.", "A carrier's mass is the harmonic mean over directions.", "The distance to the next band is the least at one k-point, among the states within 0.1 eV of the edge.", "Spin–orbit coupling on its heavy atoms can change the masses markedly.", "Coordinates of k are in the reciprocal axes of the conventional cell.", "The remaining notes are on the crystal's structure and ground state.", "The gap in r²SCAN+rVV10 is typically 20 to 30% too narrow, by our tests."], "structure": {"cell": {"a": 7.15, "b": 4.548, "c": 7.005}, "sites": [["Hg", "2a", 0, 0, 0], ["Hg", "2f", 0.25, 0.5, 0.3573], ["P", "2e", 0.25, 0, 0.2309], ["Br", "2f", 0.25, 0.5, 0.7526]], "relaxed_in": "r²SCAN+rVV10", "starting_structure": "a calculated one from the Alexandria database"}, "values": {"electron_mass_mₑ": 0.18, "electron_masses_by_direction_mₑ": {"along b": 0.09, "along c": 0.36, "along a": 0.36}, "electron_mass_within_layers_mₑ": 0.14, "electron_density_of_states_mass_mₑ": 0.22, "effective_density_of_conduction_states_at_300_K_per_cm3": 2.6e+18, "conduction_bottom_at": "Γ", "distance_to_the_next_conduction_band_eV": 0.5, "hole_mass_mₑ": 0.46, "hole_masses_by_direction_mₑ": {"along b": 0.17, "along a": 1.6, "along c": 28}, "hole_mass_within_layers_mₑ": 0.31, "hole_density_of_states_mass_mₑ": 1.4, "effective_density_of_valence_states_at_300_K_per_cm3": 4.2e+19, "valence_top_at": "zone-boundary point k = (0, 0, 0.5)", "distance_to_the_next_valence_band_eV": 0.08}, "ground_state": {"method": "r²SCAN+rVV10", "program": "dft", "energy_above_hull_meV_per_atom": 22, "magnetic_order": "none"}, "run_times": {"this_property": ["r²SCAN+rVV10 single point with band energies (8 atoms, 48 k-points, bands at 52 k-points): 19 s on 4 vCPUs (Intel Xeon).", "r²SCAN+rVV10 single point with band energies, 5 runs (8 atoms, 48 k-points): from 5 s (bands at 255 k-points) to 12 s (bands at 320 k-points) on 16 vCPUs, summing to 45 s.", "BoltzTraP2, band interpolation and Boltzmann transport (8 atoms, 5 bands, 682 irreducible k-points): 16 s on 4 vCPUs (AMD EPYC).", "Together these used 14 vCPU-minutes."]}}